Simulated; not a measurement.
{"formula": "CaRu2B2", "space_group": "I4/mmm", "property": "Bader charges", "method": {"name": "r²SCAN, with Bader's analysis of the density", "program": "our DFT code", "known_error": "In our tests on over 100 crystals, our DFT code's and VASP's mean charges of an element differed by 0.01 e in the median, and by about 0.3 e at most, in perchlorates, where our DFT code's match a calculation with all the electrons."}, "notes": ["A Bader charge is not an oxidation state: in a salt it's usually smaller, and in an alloy it also counts how the atoms share the space.", "Our own script averages the atoms' charges, and gives any maximum of the density on a bond between two like atoms of a non-metal or metalloid to those atoms.", "Electrons between the atoms, as in an electride, count as an atom's unless the density has a maximum there."], "structure": {"cell": {"a": 3.98, "c": 9.786}, "sites": [["Ca", "2a", 0, 0, 0], ["Ru", "4d", 0, 0.5, 0.25], ["B", "4e", 0, 0, 0.3126]], "relaxed_in": "r²SCAN", "starting_structure": "a calculated one, made by putting other elements into a structure from the Materials Project or the Crystallography Open Database and relaxing it with the learned potential PET-OMat"}, "values": {"mean_charges_e": {"Ca": 1.46, "Ru": -0.44, "B": -0.29}, "mean_basin_volumes_Å3": {"Ca": 14.1, "Ru": 19.7, "B": 12.0}}, "ground_state": {"method": "r²SCAN", "program": "our DFT code", "energy_above_hull_meV_per_atom": 0, "magnetic_order": "none"}, "run_times": {"this_property": ["Our DFT code, r²SCAN single point with Bader charges (5 atoms, 1,125 k-points): 12 s on 4 vCPUs (AMD EPYC)."]}}